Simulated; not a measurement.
{"formula": "TiNbMoIr", "space_group": "F-43m", "property": "Mössbauer parameters", "of": {"nucleus": "193Ir"}, "method": {"name": "r²SCAN", "program": "dft", "known_error": "In our tests its isomer shifts missed 7 measured ones by 0.12 mm/s on average, of a range of 2.5, but none was in an alloy."}, "notes": ["The parameters are for atoms at rest. They are calculated with harder PAW data than usual. Velocities are for the γ ray of 73 keV.", "The isomer shift is against Ir metal, from the density at the nucleus by a straight line that is fitted to the measured shifts of 7 sites. So few sites make the known error itself unsure, and five of them are complex ions, which we calculated in salts of our own choice.", "The values leave out spin–orbit coupling."], "values": {"sites": {"Ir": {"isomer_shift_mm_per_s": 1.55, "quadrupole_splitting_mm_per_s": 0}}}, "structure": {"cell": {"a": 6.31}, "sites": [["Ti", "4a", 0, 0, 0], ["Nb", "4b", 0.5, 0.5, 0.5], ["Mo", "4c", 0.25, 0.25, 0.25], ["Ir", "4d", 0.75, 0.75, 0.75]], "relaxed_in": "r²SCAN", "starting_structure": "a calculated one from the Open Quantum Materials Database"}, "ground_state": {"method": "r²SCAN", "program": "dft", "energy_above_hull_meV_per_atom": 0, "magnetic_order": "none"}, "notes_on_the_results": {"notes": ["By Löwdin's projections, Ir's d orbitals hold 7.84 electrons. These counts move charge from anions to cations, so they compare only between sites with like neighbours, and to about 0.03 electron."]}, "run_times": {"this_property": ["r²SCAN single point with electric field gradients, 2 runs (4 atoms, 800 eV cutoff): 36 s (18×18×18 k-mesh) and 77 s (25×25×25 k-mesh) on 4 vCPUs (AMD EPYC).", "r²SCAN single point (4 atoms, 15×15×15 k-mesh): 13 s on 4 vCPUs (AMD EPYC).", "Together these used 8.4 vCPU-minutes."]}}